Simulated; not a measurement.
{"formula": "InBi", "space_group": "P6_3/m", "property": "plasma frequency and Fermi velocity", "method": {"name": "r²SCAN+rVV10", "program": "The DFT code and BoltzTraP2 26.3.1", "known_error": "In our tests on 28 metals, its plasma frequencies missed the measured ones by 13% in the median and were mostly too high, most of all in the magnets Fe and FeSn, at 1.7 and 2.6 times the measured."}, "notes": ["BoltzTraP2 interpolated the bands from 3690 irreducible k-points. The sums over the Fermi surface are at 300 K, without spin–orbit coupling. The plasma frequency is Drude's, unscreened. All electrons are taken to have one mean free path λ, which isn't calculated. Correlations that make electrons heavier are left out."], "caution": "The crystal's structure or ground state is in some doubt; see the notes after the results.", "structure": {"cell": {"a": 9.851, "c": 4.492}, "sites": [["In", "6h", 0.1291, 0.2476, 0.25], ["Bi", "6h", 0.4912, 0.3846, 0.25]], "relaxed_in": "r²SCAN+rVV10", "starting_structure": "a calculated one from the Alexandria database"}, "values": {"plasma_frequency_eV": 4.38, "rms_fermi_velocity_1e5_m_per_s": 6.91, "resistivity_times_mean_free_path_1e-16_ohm_m2": 18.8, "lowest_plasma_frequency_eV": 4.22, "highest_plasma_frequency_eV": 4.67, "resistivity_times_mean_free_path_along_best_axis_1e-16_ohm_m2": 16.2, "resistivity_times_mean_free_path_along_worst_axis_1e-16_ohm_m2": 20.4}, "ground_state": {"method": "r²SCAN+rVV10", "program": "dft", "energy_above_hull_meV_per_atom": 133, "magnetic_order": "none"}, "notes_on_the_results": {"notes": ["The plasma frequency is 4.22 eV in the ab plane and 4.67 along c, with a root mean square of 4.38. On their own k-mesh, these sums have 0.48 states per eV and atom at the Fermi level.", "The resistivity times λ is 20.4 × 10⁻¹⁶ Ω m² in the ab plane and 16.2 along c, with a harmonic mean of 18.8.", "The remaining notes are on the crystal's structure and ground state.", "The crystal lies 133 meV per atom above another structure of this formula, one from the Materials Project in space group F-43m.", "Another structure of this formula, a measured one (COD 9008957) in space group P4/nmm, lies 120 meV per atom below the crystal."]}, "run_times": {"this_property": ["r²SCAN+rVV10 single point with band energies, 12 runs (12 atoms, 144 k-points): from 6 s (bands at 30 k-points) to 69 s (bands at 1,845 k-points) on 16 vCPUs (AMD EPYC), summing to 4.8 min.", "BoltzTraP2, band interpolation and Boltzmann transport, 5 runs (12 atoms, 7 bands): from 3 s (30 irreducible k-points) to 11 s (1,281 irreducible k-points) on 4 vCPUs (AMD EPYC), summing to 28 s.", "BoltzTraP2, band interpolation and Boltzmann transport (12 atoms, 7 bands, 3,690 irreducible k-points): 55 s on 32 vCPUs (Intel Xeon).", "Together these used 1.8 vCPU-hours."]}}